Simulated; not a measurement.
{"material": "amorphous Y₃₉Si₃₃Al₂₈ oxide", "family": "silicate glasses and oxynitrides", "design": {"base": "Al", "second": "Y", "second_percent": 39, "third": "Si", "third_percent": 33, "fourth": null, "fourth_percent": 0, "nitrogen": 0}, "nominal_atomic_percent": {"Al": 10.51, "O": 62.48, "Si": 12.38, "Y": 14.63}, "method": "One cell of this glass, which learned potentials quenched from the melt and DFT then relaxed. One cell's values scatter about the glass's. Springs kept the hot anions from pairing. So fast a quench leaves more disorder than a real glass has, and the composition may really crystallise or unmix. VASP then calculated the cells in r²SCAN+rVV10 at one k-point, without spin. A cell counts as relaxed if no force is over 0.15 eV/Å. A learned potential proposes how the ions follow a strain or a field, and directions in which it slides are pinned. That can leave one cell's modulus a fifth too high. The moduli are Voigt's averages, an upper bound. Neighbours are counted within 1.32 times the cation's usual distance to its three nearest anions, and their means are over the cations. The mean bond length averages each kind of bond's median. The formation energy is from the elements' crystals and molecules, whose runs had their own cutoff and k-meshes, with no correction. The electrons' responses are plain r²SCAN's. The spectrum is of independent electrons on a finer mesh, with the empty bands raised by HSE06's shift. Tauc's line is fitted where α is 30,000 to 200,000 per cm, and no gap is given where it ends well below the cells' lowest transitions. The index is at 633 nm, from ε∞ in a finite field, with that spectrum's dispersion.", "check_against_measurements": {"summary": "Against measurements on dense films and bulk glasses of oxides and oxynitrides, this method's mean error, and its root-mean-square error in a change, were: density 1% low and 5% (45 cases); Young's modulus 18% low and 21% (29 cases); index 1% high and 3% (34 cases); dielectric constant κ 3% low and 37% (76 cases); Tauc gap 13% low and 23% (31 cases, and 1 with no value). Over amorphous materials of all sorts, they were 1% high and 2% for 50 bond lengths, and 1% high and 13% for 53 coordination numbers. No formation energy or thermal conductivity was compared.", "properties": {"density": {"bar": "met", "least_change_taken_as_resolved": "12%"}, "Young's modulus": {"bar": "missed, with an error in a change of 21% (23% among films), against a bar of 11% and 64% for predicting no change", "least_change_taken_as_resolved": "26%"}, "refractive index": {"bar": "missed, with an error in a change of 4.1% among films, against a bar of 3.5% and 19% for predicting no change", "least_change_taken_as_resolved": "7%"}, "dielectric constant κ": {"bar": "missed, with an error in a change of 37% (45% among films), against a bar of 15% and 90% for predicting no change", "least_change_taken_as_resolved": "45%"}, "Tauc gap": {"bar": "missed, with an error in a change of 23%, against a bar of 9% and 39% for predicting no change", "least_change_taken_as_resolved": "26%"}, "mean bond length": {"bar": "missed, with an error in a change of 2.7% among films, against a bar of 2% and 22% for predicting no change", "least_change_taken_as_resolved": "4%"}, "mean coordination number": {"bar": "missed, with an error in a change of 13% (15% among films), against a bar of 10% and 69% for predicting no change", "least_change_taken_as_resolved": "17%"}}}, "atoms_in_the_cell": {"Al": 10, "O": 60, "Si": 12, "Y": 14}, "density_g_per_cm3": 3.654, "youngs_modulus_gpa": 85.548, "mean_coordination": 4.917, "mean_bond_length_angstrom": 2.0, "formation_energy_ev_per_atom": -3.382, "bulk_modulus_gpa": 74.815, "shear_modulus_gpa": 32.666, "failures": [], "structure_from_the_learned_potential": {"cubic_cell_side_angstrom": 10.85, "positions_angstrom": {"Al": [[9.691, 2.911, 4.925], [1.448, 6.626, 6.947], [1.913, 2.144, 5.42], [8.147, 9.487, 1.555], [0.099, 3.944, 7.3], [4.501, 8.419, 5.478], [5.929, 6.017, 5.764], [4.466, 8.238, 8.076], [0.172, 10.619, 2.348], [6.281, 7.023, 2.864]], "O": [[5.146, 7.168, 6.881], [6.373, 8.639, 2.033], [6.199, 7.121, 9.957], [9.16, 1.608, 10.209], [8.031, 6.642, 3.183], [6.839, 2.078, 0.435], [8.611, 10.612, 5.916], [3.922, 9.463, 1.559], [2.281, 7.256, 5.451], [5.262, 1.466, 2.57], [8.602, 1.748, 4.265], [0.946, 7.921, 8.026], [5.703, 9.736, 5.426], [10.386, 10.635, 3.986], [6.104, 1.943, 6.152], [3.417, 9.023, 6.859], [2.131, 10.592, 9.984], [2.466, 5.019, 3.936], [3.383, 1.305, 8.456], [4.753, 3.379, 0.941], [1.823, 0.402, 5.772], [1.384, 6.621, 10.271], [3.65, 2.569, 5.103], [10.216, 5.744, 1.511], [2.397, 2.31, 10.569], [5.423, 9.571, 8.644], [9.457, 3.166, 6.685], [8.248, 8.985, 7.79], [10.596, 10.444, 7.769], [0.124, 5.562, 6.539], [3.675, 5.179, 10.155], [8.686, 7.91, 1.056], [5.382, 5.738, 2.111], [1.595, 3.104, 6.851], [2.602, 5.851, 8.011], [4.552, 0.802, 0.043], [9.802, 6.482, 9.293], [2.777, 7.249, 2.735], [2.369, 3.006, 2.327], [7.845, 10.261, 3.279], [3.606, 7.829, 9.539], [9.677, 10.377, 1.347], [5.492, 7.178, 4.454], [5.444, 4.407, 5.118], [7.895, 5.339, 0.848], [7.094, 1.284, 8.762], [10.164, 8.513, 5.892], [0.406, 3.938, 8.997], [3.537, 9.258, 4.111], [10.686, 8.832, 10.188], [7.608, 4.607, 9.165], [0.417, 6.664, 3.838], [9.504, 4.439, 4.142], [0.519, 2.6, 4.436], [0.217, 3.294, 0.985], [7.561, 5.899, 6.421], [1.052, 0.864, 1.341], [1.423, 9.441, 2.732], [7.332, 10.404, 0.106], [4.804, 3.68, 7.505]], "Si": [[2.828, 6.4, 9.575], [0.222, 7.492, 9.481], [8.825, 0.184, 4.321], [2.939, 8.851, 2.618], [3.183, 0.957, 10.019], [1.531, 2.392, 1.13], [8.764, 6.437, 1.665], [2.01, 6.537, 3.994], [4.922, 3.066, 6.005], [9.49, 9.578, 6.94], [5.34, 1.906, 1.028], [7.65, 1.071, 10.292]], "Y": [[0.464, 4.41, 2.918], [9.707, 4.436, 10.475], [5.418, 8.978, 10.782], [7.401, 3.208, 7.606], [5.902, 5.095, 0.029], [5.547, 10.318, 3.349], [2.041, 10.379, 7.782], [4.236, 3.978, 3.049], [9.379, 6.352, 5.062], [7.781, 6.845, 8.544], [2.806, 3.601, 8.624], [1.166, 9.391, 4.949], [6.554, 10.669, 7.161], [10.672, 0.027, 10.267]]}}, "structure_relaxed_by_dft": {"cubic_cell_side_angstrom": 10.851, "positions_angstrom": {"Al": [[9.698, 2.91, 4.922], [1.451, 6.635, 6.946], [1.916, 2.139, 5.423], [8.145, 9.501, 1.557], [0.109, 3.945, 7.3], [4.494, 8.412, 5.475], [5.926, 6.02, 5.765], [4.463, 8.235, 8.077], [0.174, 10.617, 2.352], [6.282, 7.027, 2.862]], "O": [[5.145, 7.167, 6.881], [6.379, 8.64, 2.033], [6.185, 7.12, 9.954], [9.165, 1.61, 10.206], [8.032, 6.645, 3.179], [6.841, 2.097, 0.433], [8.608, 10.61, 5.918], [3.921, 9.455, 1.547], [2.3, 7.244, 5.455], [5.27, 1.457, 2.572], [8.604, 1.752, 4.262], [0.947, 7.929, 8.029], [5.693, 9.738, 5.429], [10.388, 10.629, 3.99], [6.107, 1.948, 6.16], [3.41, 9.015, 6.856], [2.137, 10.588, 9.99], [2.471, 5.011, 3.945], [3.389, 1.306, 8.456], [4.741, 3.378, 0.937], [1.829, 0.397, 5.775], [1.38, 6.624, 10.273], [3.65, 2.568, 5.102], [10.219, 5.747, 1.516], [2.395, 2.306, 10.568], [5.422, 9.57, 8.641], [9.472, 3.166, 6.682], [8.247, 8.975, 7.792], [10.589, 10.449, 7.784], [0.129, 5.565, 6.544], [3.672, 5.177, 10.16], [8.694, 7.927, 1.058], [5.387, 5.736, 2.109], [1.601, 3.102, 6.852], [2.605, 5.861, 8.011], [4.559, 0.803, 0.043], [9.8, 6.486, 9.284], [2.771, 7.241, 2.73], [2.371, 3.017, 2.323], [7.847, 10.253, 3.287], [3.603, 7.835, 9.544], [9.673, 10.396, 1.353], [5.489, 7.181, 4.452], [5.44, 4.412, 5.118], [7.9, 5.362, 0.827], [7.086, 1.287, 8.765], [10.173, 8.512, 5.898], [0.411, 3.938, 9.001], [3.536, 9.245, 4.102], [10.687, 8.834, 10.206], [7.598, 4.601, 9.161], [0.419, 6.667, 3.848], [9.51, 4.443, 4.149], [0.523, 2.594, 4.434], [0.214, 3.29, 0.981], [7.56, 5.892, 6.421], [1.062, 0.863, 1.356], [1.42, 9.441, 2.729], [7.331, 10.421, 0.115], [4.793, 3.688, 7.506]], "Si": [[2.827, 6.404, 9.579], [0.218, 7.498, 9.482], [8.828, 0.185, 4.324], [2.933, 8.844, 2.605], [3.188, 0.955, 10.021], [1.533, 2.391, 1.13], [8.77, 6.45, 1.662], [2.014, 6.53, 3.998], [4.922, 3.07, 6.003], [9.489, 9.58, 6.944], [5.343, 1.91, 1.032], [7.649, 1.082, 10.296]], "Y": [[0.465, 4.411, 2.916], [9.714, 4.436, 10.474], [5.422, 8.982, 10.782], [7.418, 3.208, 7.603], [5.903, 5.091, 0.023], [5.544, 10.314, 3.354], [2.037, 10.375, 7.789], [4.237, 3.981, 3.049], [9.376, 6.354, 5.071], [7.77, 6.843, 8.544], [2.815, 3.607, 8.625], [1.174, 9.385, 4.952], [6.542, 10.675, 7.162], [10.672, 0.027, 10.267]]}}, "run_times": ["melt and quench on the learned potential PET-MAD-S 1.6 (with VASP's single points, to correct its pressure), 6 runs (96 to 101 atoms): 2,852 to 7,484 s each on 4 vCPUs (AMD EPYC, Intel Xeon).", "r²SCAN+rVV10 relaxation in VASP, 6 runs (96 to 101 atoms): 209 to 759 s each on 16 vCPUs (AMD EPYC, Intel Xeon).", "r²SCAN response to a field in VASP, 4 runs (96 to 101 atoms): 828 to 1,601 s each on 16 vCPUs (AMD EPYC, Intel Xeon).", "r²SCAN+rVV10 force constants in VASP, 4 runs (96 to 101 atoms): 436 to 620 s each on 16 vCPUs (AMD EPYC, Intel Xeon).", "r²SCAN+rVV10 elastic constants in VASP, 6 runs (96 to 101 atoms): 664 to 1,549 s each on 16 vCPUs (AMD EPYC, Intel Xeon).", "HSE06 levels in VASP, 4 runs (96 to 101 atoms): 127 to 545 s each on 16 vCPUs (AMD EPYC, Intel Xeon).", "r²SCAN optical spectrum in VASP, 4 runs (96 to 101 atoms): 595 to 770 s each on 16 vCPUs (AMD EPYC, Intel Xeon)."]}